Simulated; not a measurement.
{"formula": "AcVGe3", "space_group": "P6_3/mmc", "property": "a calculation that gave no result", "of": {"calculation": "a search for hops corrected by DFT", "settings": {"ion": "Ge", "by": "interstitial", "directions": 1}}, "method": {"name": "a search for hops corrected by DFT, for the crystal as relaxed in r²SCAN", "program": "UPET 0.3.1, and the DFT code"}, "notes": ["The remaining notes are on the crystal's structure and ground state.", "r²SCAN can give a metal moments that are too large, or that the real one lacks, and can choose the wrong order."], "structure": {"cell": {"a": 6.36, "c": 5.964}, "sites": [["Ac", "2c", "1/3", "2/3", 0.25], ["V", "2a", 0, 0, 0], ["Ge", "6h", 0.8028, 0.6056, 0.25]], "relaxed_in": "r²SCAN", "starting_structure": "a calculated one from the Alexandria database"}, "ground_state": {"method": "r²SCAN", "program": "dft", "energy_above_hull_meV_per_atom": 0, "magnetic_order": "antiferromagnetic"}, "notes_on_the_results": {"notes": ["No barrier is given for interstitial Ge, since DFT didn't settle the saddle in 10 steps from the learned potential's structure. The search ran in the learned potential PET-OMat, in a supercell of 60 atoms that repeats every 11.0 Å, with the crystal's lattice held. The interstitial is neutral, since the crystal is a metal. As the potential relaxes it in this supercell, without DFT, the interstitial can rest in several forms. Form A is at (0.07, 0.27, 0.09), with 1 V at 2.30 Å and 3 Ge at 2.35 to 2.52 Å. Form B, which is 0.04 eV higher, is at (0.00, 0.42, 0.00), with 4 Ge at 2.47 to 2.61 Å, 1 V at 2.55 Å and 2 Ac at 2.85 Å. Form C, which is 0.05 eV higher, is a pair of Ge atoms 2.33 Å apart that share one Ge site. Form D, which is 0.08 eV higher, is at (0.67, 0.33, 0.15), with 3 Ge at 2.33 Å and 2 Ac at 2.93 to 3.33 Å. In r²SCAN, form C is the lowest, and form A is 0.01 eV higher, form B is 0.02 eV higher and form D is 0.42 eV higher. Energies are counted from the interstitial's lowest form, and the potential's values, in the same supercell, are in brackets. Those values, all of the potential's other figures below and the lengths of the hops come from structures that the potential relaxed and DFT didn't. The potential's figures are counted from its own lowest form, which it puts 0.05 eV below the one that is lowest in r²SCAN. The interstitial's hops calculated in r²SCAN are one from form C to form B, in which 2 atoms move together, by 1.37 and 0.79 Å, with its saddle at 0.08 eV (0.11); one from form C to form C, in which 2 atoms move together, by 0.81 and 0.81 Å, at 1.15 eV (0.16). DFT's steps broke off before they had settled the saddle at 1.15 eV, so that energy is only the last step's, and is no result. The potential's own energies, on structures that it relaxed and DFT didn't, give 0.16 eV in this supercell. DFT has no energy for the saddle that limits the path, so none of its figures counts as a value. In the supercell the potential has 0.11 eV for the saddle that limits its own easiest path, and on the same structures, with no atom moved, a second potential, MACE-MPA-0, has −0.21 eV."]}, "run_times": {"this_calculation": ["The learned potential PET-OMat, relaxations and nudged elastic bands for an interstitial's hops, then single points of the smaller cell in MACE-MPA-0 (61 atoms, at least 9 paths, minima and saddles relaxed again with 181 atoms): 26 min on 16 vCPUs (Intel Xeon).", "The learned potential PET-OMat, finite-difference Hessian to precondition DFT's steps, 6 runs (61 atoms): 22 to 39 s each on 4 vCPUs, summing to 3.3 min.", "r²SCAN single point, 10 runs (61 atoms, 4×4×4 k-mesh, spin-polarised): 26 to 36 min each on 32 vCPUs (Intel Xeon), summing to 5.2 h.", "r²SCAN single point, 21 runs (61 atoms, 4×4×4 k-mesh, spin-polarised): 43 min to 2.4 h each on 16 vCPUs, summing to 30 h.", "Together these used 655 vCPU-hours."]}}